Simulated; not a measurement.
{"formula": "MgNiZn", "space_group": "I4mm", "property": "orbital make-up of the electronic states", "method": {"name": "r²SCAN, with Löwdin's projections of the states", "program": "our DFT code", "known_error": "In our tests on 61 crystals, our DFT code and VASP agreed within 0.05 eV on a centre and 1 point on a share nine times in ten, but another choice of orbitals often changes a share by 10 to 60% of itself, and typically moves a centre by 0.1 eV, or by 0.3 for an early metal's d and 0.7 for a metal's p."}, "notes": ["Our DFT code projects the states on free atoms' orbitals, made orthogonal by Löwdin's method, and our own script averages over energy, so counts and shares are approximate.", "A shell's centre is the mean energy of the middle 80% of its filled states, over all its element's atoms, and its marks are the means around their 10% and 90% points. Its count includes its share of the bonds, so a formally empty shell has one too.", "In our tests against measurement (in arXiv:1505.05245 and arXiv:2007.11150), r²SCAN put the d states of Zn and Cd 1.6 to 3.2 eV too high.", "Energies are from the Fermi level, and states are counted down to −12 eV, or −17 for Zn 3d. A shell may have gaps between its marks, so its centre is a mean and needn't be a level. Weight in a distant band can pull a mark far out, and the centre too.", "Densities of states are of both spins, and are converged to about 5%, except beside narrow peaks and in dips. Those at the Fermi level are averaged over about 0.1 eV, so beside a steep edge they take in its tail."], "caution": "Some of these results are doubtful; see the notes after them.", "values": {"filled_shells": {"Ni 3d": {"electrons_per_atom": 9.1, "centre_eV": -1.66, "lower_mark_eV": -2.8, "upper_mark_eV": -0.9}, "Zn 3d": {"electrons_per_atom": 10.0, "centre_eV": -7.45, "lower_mark_eV": -7.7, "upper_mark_eV": -7.2}}, "states_at_the_fermi_level_per_eV_per_atom": 0.44, "mean_states_per_eV_per_atom_in_ranges_from_the_fermi_level": {"−1.5 to 0 eV": 1.1, "−0.3 to 0 eV": 0.65, "0 to 0.3 eV": 0.38, "0 to 1.5 eV": 0.31}, "shares_at_the_fermi_level_percent": {"Ni 3d": 50, "Zn 3d": 1, "the rest": 50}, "states_at_the_fermi_level_per_eV_per_atom_of_its_element": {"Ni 3d": 0.66, "Zn 3d": 0.007}}, "structure": {"cell": {"a": 3.001, "c": 9.383}, "sites": [["Mg", "2a", 0, 0, 0], ["Ni", "2a", 0, 0, 0.3297], ["Zn", "2a", 0, 0, 0.7002]], "relaxed_in": "r²SCAN", "starting_structure": "a calculated one from the Alexandria database"}, "ground_state": {"method": "r²SCAN", "program": "our DFT code", "energy_above_hull_meV_per_atom": 105, "magnetic_order": "none"}, "notes_on_the_results": {"notes": ["Within 1.5 eV of the Fermi level the density of states, per eV and atom and averaged over about 0.1 eV, is highest (3.18) at −1.35 eV. It stays above half of that from −2.08 to −1.12 eV, which reaches beyond those 1.5 eV. Within 1.5 eV of the Fermi level it is lowest (0.22) at the upper end of that range.", "The rest of the states lies in shells that aren't named, such as most elements' outer s, or in no orbital, as between the atoms. At the Fermi level it is so large that the named shells are a poor description. Most metals' empty p shells aren't projected on, so their neighbours' counts and shares take in part of that weight.", "The remaining notes are on the crystal's structure and ground state.", "The crystal lies 105 meV per atom above another structure of this formula, one built by analogy with a form of MgCoZn, in space group Imma."]}, "run_times": {"this_property": ["Our DFT code, r²SCAN single point with density of states (3 atoms, 12×12×12 k-mesh, 23×23×23 k-mesh for the density of states): 70 s on 4 vCPUs (Intel Xeon)."]}}